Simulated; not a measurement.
{"series": "Capture at the levels of Mn_Si in β-Si₃N₄", "what_changes": "the charge", "about": "These values are gathered from the members' own records, and the series may have further members that aren't given here. A pair of members is compared in the methods that have both. The methods disagree on it if two put it in opposite orders, each by more than any stated margin, and it's otherwise too close to tell if one is within that margin. Signs are counted likewise. A percentage is null where the mean size is within the margin. Agreement between methods doesn't show that they're right.", "quantities": [{"quantity": "the level above the valence band, in eV", "methods_and_checks": ["DFT, in supercells of 120 to 224 sites, with the screened hybrid HSE06, r²SCAN with 1/ε∞ of exact exchange (DD-r²SCAN), the middle-range hybrid HISS and plain r²SCAN. Each has its own band edges and its own curves, along the line between the two charges' minima. A small v is a vacancy. HSE06's levels passed their lab check, missing 55 measured ones, mostly in Si, Ge and GaN, by 0.13 eV on average (10% of the gap), while HISS's and r²SCAN's failed it. HSE06's differences within a host missed by 0.14 eV, nearly their own mean size, its only three in oxides were about 0.4 eV too shallow, and no gate oxide or silicon nitride was checked."], "members": [{"member": "(+1/0)", "HSE06": 0.62, "DD-r²SCAN": 0.86, "HISS": 0.69, "r²SCAN": 0.49}, {"member": "(0/-1)", "HSE06": 1.5, "DD-r²SCAN": 1.78, "HISS": 1.6, "r²SCAN": 1.38}, {"member": "(-1/-2)", "HSE06": 2.88, "DD-r²SCAN": 3.23, "HISS": 3.12, "r²SCAN": 2.6}], "agreement": {"margin": 0.03, "all methods": {"on_each_member's_sign": {"agree": 3, "disagree": 0}, "on_each_pair's_order": {"agree": 3, "disagree": 0}}, "DD-r²SCAN against HSE06": {"on_each_member's_sign": {"agree": 3, "disagree": 0}, "on_each_pair's_order": {"agree": 3, "disagree": 0}, "mean_difference": 0.29, "mean_absolute_difference_as_percent_of_the_mean_size": 17.4, "mean_absolute_difference_in_changes_between_members_as_percent_of_their_mean_size": 4.9}, "HISS against HSE06": {"on_each_member's_sign": {"agree": 3, "disagree": 0}, "on_each_pair's_order": {"agree": 3, "disagree": 0}, "mean_difference": 0.137, "mean_absolute_difference_as_percent_of_the_mean_size": 8.2, "mean_absolute_difference_in_changes_between_members_as_percent_of_their_mean_size": 7.5}, "r²SCAN against HSE06": {"on_each_member's_sign": {"agree": 3, "disagree": 0}, "on_each_pair's_order": {"agree": 3, "disagree": 0}, "mean_difference": -0.177, "mean_absolute_difference_as_percent_of_the_mean_size": 10.6, "mean_absolute_difference_in_changes_between_members_as_percent_of_their_mean_size": 7.1}}}, {"quantity": "the mean of the two charges' relaxation energies, in eV", "methods_and_checks": ["DFT, in supercells of 120 to 224 sites, with the screened hybrid HSE06, r²SCAN with 1/ε∞ of exact exchange (DD-r²SCAN), the middle-range hybrid HISS and plain r²SCAN. Each has its own band edges and its own curves, along the line between the two charges' minima. A small v is a vacancy. These missed their lab check: 20 in HSE06, mostly in GaN, were too large by 0.17 eV on average (53% of their mean), as an offset and not a factor, though changes within a host were good to 28%."], "members": [{"member": "(+1/0)", "note": "r²SCAN's rests on an extended curve.", "HSE06": 0.79, "DD-r²SCAN": 0.79, "HISS": 0.84, "r²SCAN": 0.72}, {"member": "(0/-1)", "HSE06": 0.82, "DD-r²SCAN": 0.85, "HISS": 0.89, "r²SCAN": 0.74}, {"member": "(-1/-2)", "HSE06": 0.81, "DD-r²SCAN": 0.85, "HISS": 0.9, "r²SCAN": 0.74}], "agreement": {"margin": 0.03, "all methods": {"on_each_member's_sign": {"agree": 3, "disagree": 0}, "on_each_pair's_order": {"agree": 0, "disagree": 0, "too_close_to_tell": 3}}, "DD-r²SCAN against HSE06": {"on_each_member's_sign": {"agree": 3, "disagree": 0}, "on_each_pair's_order": {"agree": 0, "disagree": 0, "too_close_to_tell": 3}, "mean_difference": 0.0233, "mean_absolute_difference_as_percent_of_the_mean_size": 2.9, "mean_absolute_difference_in_changes_between_members_as_percent_of_their_mean_size": null}, "HISS against HSE06": {"on_each_member's_sign": {"agree": 3, "disagree": 0}, "on_each_pair's_order": {"agree": 0, "disagree": 0, "too_close_to_tell": 3}, "mean_difference": 0.07, "mean_absolute_difference_as_percent_of_the_mean_size": 8.7, "mean_absolute_difference_in_changes_between_members_as_percent_of_their_mean_size": null}, "r²SCAN against HSE06": {"on_each_member's_sign": {"agree": 3, "disagree": 0}, "on_each_pair's_order": {"agree": 0, "disagree": 0, "too_close_to_tell": 3}, "mean_difference": -0.0733, "mean_absolute_difference_as_percent_of_the_mean_size": 9.1, "mean_absolute_difference_in_changes_between_members_as_percent_of_their_mean_size": null}}}, {"quantity": "the classical barrier to capturing a hole, in eV, where the level is in the gap and the curves give one under 2.5", "methods_and_checks": ["DFT, in supercells of 120 to 224 sites, with the screened hybrid HSE06, r²SCAN with 1/ε∞ of exact exchange (DD-r²SCAN), the middle-range hybrid HISS and plain r²SCAN. Each has its own band edges and its own curves, along the line between the two charges' minima. A small v is a vacancy. These missed their lab check: half of 16 in HSE06 were 0.12 to 2.3 eV where the measured activation energy is under 0.09, so a high one doesn't show that the real capture is slow."], "members": [{"member": "(+1/0)", "note": "DD-r²SCAN's and r²SCAN's rest on an extended curve.", "HSE06": 0.01, "DD-r²SCAN": 0.01, "HISS": 0.0, "r²SCAN": 0.01}, {"member": "(0/-1)", "note": "HSE06's, DD-r²SCAN's and r²SCAN's rest on an extended curve."}, {"member": "(-1/-2)", "note": "HSE06's, DD-r²SCAN's, HISS's and r²SCAN's rest on an extended curve."}]}]}